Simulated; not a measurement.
{"reaction": "[Sn(H₂O)₅]²⁺ + C₃H₃N₂⁻ ⇌ [Sn(C₃H₄N₂)(OH)(H₂O)]⁺ + 3 H₂O", "what": "Binding of C₃H₃N₂⁻, to give Sn(II) with 1 × imidazole, at a net charge of +1", "ligand": {"name": "imidazole", "as_a_neutral_molecule": "C₃H₄N₂", "SMILES_without_its_movable_protons,_and_with_its_donors_numbered": "c1c[n-:1]c[n:2]1"}, "about": "An equilibrium in water at 25 °C and infinite dilution, of the sort that decides what wet etches, cleans and polishes dissolve and keep in solution. A complex here has one central atom, and is given in its lowest form found, with whatever number of bound waters that has. Ions and ligands are crossed to fill series, so many of these species would really precipitate, polymerise or react further, or form too slowly to be seen, and none of that is considered.", "series": ["Binding of C₃H₃N₂⁻, to give M(II) with 1 × imidazole, at a net charge of +1", "Binding of L, with a charge of −1, to give Sn(II) with 1 × L, at a net charge of +1", "Binding of C₃H₃N₂⁻, to give Sn(II) with n × imidazole, at a net charge of +2 − n"], "method": {"solvent": "There are two models of the water, both inside a continuum. The fuller one gives each solute 12 explicit outer waters, beyond any that are bound to its centre. The other has no outer waters. The continuum has no hydrogen bonds, and hydrates small or highly charged ions too weakly, so without outer waters a reaction that neutralises charge is often too favourable by many powers of ten.", "structures": "The learned potential OrbMol-v2, with a cheap continuum and corrections from DFT, searched the number of bound waters, the donors, the protons' places, the shape and the conformation. The lowest forms were then relaxed in B3LYP-D4 by PySCF, in C-PCM water with SMD's radii, with def2-SVP on H to F, def2-TZVP on heavier atoms (less the main groups' f functions), and diffuse functions on N, chalcogens and halogens. They were ranked by their free energy in ωB97M-V, the main method, less 8 kJ/mol for each bound water, which is our estimate of its gain from outer waters. The lowest was given outer waters, as were any close second and any likely form with one or two more bound waters, which may last only among outer ones. The lowest of those was then taken, by that method and the potential's vibrations, or by DFT's own where those were in doubt. It's used in every method. The model with no outer waters uses the form from which that cluster was begun, which needn't be its own lowest. Except under its clusters, a species is described below as it is with no outer waters.", "outer_waters": "The learned potential searched about 250 arrangements of the outer waters on that form, and B3LYP-D4 relaxed the whole of the likeliest cluster in which the solute keeps its protons and ligands. Its vibrations are from one-sided differences of DFT's forces, less the potential's estimate of their anharmonic error. A solute X has the chemical potential of X(H₂O)₁₂, less that of (H₂O)₁₂ at a twelfth of the liquid's concentration. One minimum so stands for the liquid's many arrangements. Bound waters may come off as it relaxes, which leaves more than 12 outer ones, and those further ones are subtracted at water's own chemical potential. The solute's conformation isn't searched again among the waters, so it may keep an inner hydrogen bond that they would really open. A free ligand, or an ion with only water's ligands, usually has the mean of two or three independent searches. Any CCSD(T) value with outer waters is ωB97M-V's, plus what CCSD(T) changes in the reaction without them, in which each proton is for this counted as H₃O⁺ less H₂O. There is none if a species has another form among the waters.", "free_energies": "All methods share the terms for nuclear motion: a rigid rotor with B3LYP-D4's unscaled harmonic vibrations, from differences of its forces, with Grimme's free-rotor entropy for modes under about 100 cm⁻¹. Small imaginary wavenumbers, which waters' nearly free turns often give, count as real. The terms include the spin's multiplicity and the symmetry number, which for a complex and its clusters is that of its donors on the nearest ideal polyhedron, halved if it's chiral and its ligand isn't. A linear complex has the whole molecule's, if that is larger. Other forms, conformers and orbital degeneracy aren't counted. Solutes are at 1 mol/L, and water is the pure liquid.", "further_searches": "The outer waters of [Sn(H₂O)₅]²⁺ were searched three more times than usual, since its first result was in doubt, and it has the mean of the clusters that are given below.", "energies": "Final energies are single points by PySCF, in the def2-TZVPD basis with density fitting, in SMD's continuum of water at 25 °C, with SMD18's radii for Br and I and at least 2 Å for each metal. Elements past Kr have def2's scalar-relativistic core potentials, and there is no other relativity, no spin–orbit coupling and no counterpoise correction. The second continuum is C-PCM, with 1.2 times the van der Waals radii (1.32 Å for H, and at least 2.4 Å for metals) and no surface tensions. The values in a vacuum are on the same structures. There most ions with two or more negative charges don't bind their last electrons, which only the basis holds in. CCSD(T) is a composite estimate of its basis limit in a vacuum, with ωB97M-V's solvation energy added: Hartree–Fock in quadruple zeta, MP2's correlation extrapolated from triple and quadruple zeta (both by PySCF), and Psi4's DLPNO-CCSD(T) less its local MP2 in triple zeta, with its normal cut-offs, but for a tight one on pairs and looser ones on triples. The bases are jun-cc-pV(n+d)Z for H, B to F and Al to Cl, cc-pwCVnZ for the d block, and aug-cc-pwCVnZ less its highest diffuse shell for the heavier p block, with core potentials from Cu on. The d block's outer cores and the heavier p block's d shells are correlated, and other cores are frozen. On 14 small reactions of ours, the local approximation was 0.014 eV (0.6% of their mean size) from canonical CCSD(T) on average, and at most 0.04 eV (3%), and bound every complex a little too weakly.", "water": "With outer waters, a water molecule's chemical potential is the step from (H₂O)₁₂ to (H₂O)₁₃, by the means of about 16 searches of each. Without them, it's that of one molecule in the continuum, at 55.34 mol/L.", "properties": "Charges, spins and Wiberg's bond orders are of ωB97M-V's orbitals in SMD, in intrinsic atomic orbitals that are built on the free atoms' Hartree–Fock orbitals. The frontier levels are that calculation's too, where the lowest empty one is often a diffuse state, and the dipole is about the centre of mass.", "tests": "Of 464 species that were searched again with twice the starts, 13 came out over 14 kJ/mol lower with outer waters, which is 2.5 powers of ten in a constant, and 13 as much higher. The largest fall was 25 kJ/mol. Of 925 searches of outer waters on ions that had several, 1 ended over 25 kJ/mol above their middle one, or the lower of two. Such a stray is left out, but wouldn't be noticed in a complex with a ligand, which nearly always has only one. In 189 reactions with no outer waters, ωB97M-V/def2-QZVPPD was 2.9 kJ/mol from the main method on average (4.2% of their free energies' mean size). In 189 reactions with no outer waters, ωB97M-V by Psi4 was 0.9 kJ/mol from the main method on average (1.3% of their free energies' mean size).", "runs": "The runs below include those on rival forms, whose warnings needn't apply to the forms that are used."}, "results": [{"model": "with 12 outer waters", "equation": "[Sn(H₂O)₅]²⁺ + C₃H₃N₂⁻ ⇌ [Sn(C₃H₄N₂)(OH)(H₂O)]⁺ + 3 H₂O", "known_error": "Against 553 binding constants that were measured, or follow from measured constants, ωB97M-V's values with 12 outer waters were 2.5 powers of ten off on average (50% of their mean size), with a mean error of +1.8. The other methods' average misses were: PBE0-D3(BJ) 3.3, r²SCAN-D4 2.9, CCSD(T) 2.5 (on 131). Between like-charged cases that differ only in the ion or the ligand, the 2741 changes were off by 67% of their measured mean size, and 92% of the 1754 of a power of ten or more had the right sign. Within one oxidation state, the 2708 changes were off by 67% of their measured mean size, and 92% of the 1736 of a power of ten or more had the right sign. The check of ωB97M-V, whose marks were 2 powers of ten, 50% and 85%, was missed. For the 270 with a ligand that we class, like this one, as binding by one donor, the mean error was +0.3, with a standard deviation of 1.9. For the 137 with this case's charges, the mean error was +1.3, with a standard deviation of 2.0. For the 15 with this ion, the mean error was +0.1, with a standard deviation of 3.9. For the 24 with this ligand, the mean error was +1.0, with a standard deviation of 1.2.", "scatter": "Independent searches of one solute's outer waters scatter by about 6 kJ/mol, which here is a standard deviation of about 1.3 in the value.", "log₁₀ K of binding": {"ωB97M-V": 17.5, "PBE0-D3(BJ)": 18.3, "r²SCAN-D4": 18.3, "CCSD(T)": 20.0}, "agreement": "The 4 methods agree in sign, and span 2.5, or 14% of ωB97M-V's value. They share the structures and the model of the water, whose errors aren't in that spread."}, {"model": "with no outer waters", "equation": "[Sn(H₂O)₅]²⁺ + C₃H₃N₂⁻ ⇌ [Sn(C₃H₄N₂)(OH)(H₂O)]⁺ + 3 H₂O", "known_error": "Against 553 binding constants that were measured, or follow from measured constants, ωB97M-V's values with no outer waters were 9.3 powers of ten off on average (185% of their mean size), with a mean error of +9.3. The other methods' average misses were: PBE0-D3(BJ) 10.0, r²SCAN-D4 10.1, LC-ωPBE-D3(BJ) 10.4, CCSD(T) 9.1 (on 188). Between like-charged cases that differ only in the ion or the ligand, the 2741 changes were off by 121% of their measured mean size, and 93% of the 1754 of a power of ten or more had the right sign. Within one oxidation state, the 2708 changes were off by 120% of their measured mean size, and 93% of the 1736 of a power of ten or more had the right sign. The check of ωB97M-V, whose marks were 2 powers of ten, 50% and 85%, was missed. For the 270 with a ligand that we class, like this one, as binding by one donor, the mean error was +6.9, with a standard deviation of 5.1. For the 137 with this case's charges, the mean error was +7.7, with a standard deviation of 4.2. For the 15 with this ion, the mean error was +10.8, with a standard deviation of 7.8. For the 24 with this ligand, the mean error was +1.2, with a standard deviation of 1.1.", "log₁₀ K of binding": {"ωB97M-V": 23.0, "PBE0-D3(BJ)": 24.0, "r²SCAN-D4": 23.0, "LC-ωPBE-D3(BJ)": 26.8, "CCSD(T)": 25.4}, "agreement": "The 5 methods agree in sign, and span 3.8, or 17% of ωB97M-V's value. They share the structures and the model of the water, whose errors aren't in that spread.", "in_another_continuum": {"ωB97M-V in C-PCM": 28.2}}], "free_energy's_parts_kJ_per_mol": {"ωB97M-V energy in a vacuum": -920.2, "ωB97M-V SMD solvation": 820.3, "B3LYP-D4 nuclear motion, with spin and symmetry": -31.1, "total with no outer waters": -131.0, "ωB97M-V change to the model with outer waters": 31.2, "total with 12 outer waters": -99.8}, "species": [{"species": "[Sn(H₂O)₅]²⁺", "spin": "singlet", "coordination_number": 5, "shape": "irregular, and nearest to square pyramidal", "bonds_to_the_centre": [{"donor": "H₂O", "B3LYP-D4_lengths_Å": [2.319, 2.481, 2.482, 2.491, 2.507], "ωB97M-V_bond_orders": [0.33, 0.26, 0.25, 0.25, 0.25]}], "ωB97M-V_charges_e": {"Sn": 1.26, "H₂O, on average": 0.15}, "most_positive_proton": {"on": "O", "ωB97M-V_charge_e": 0.44, "B3LYP-D4_bond_length_Å": 0.973}, "ωB97M-V_levels_eV": {"highest filled": -10.221, "lowest empty": 0.489}, "ωB97M-V_dipole_D": 5.11, "ωB97M-V_SMD_solvation_energy_kJ_per_mol": -917.5, "CCSD_T1_diagnostic": 0.0118, "B3LYP-D4_zero_point_energy_kJ_per_mol": 315.7, "symmetry_number": 4, "searched": {"relaxations by the learned potential": 264, "constitutions ranked by DFT": 10, "forms that DFT began to relax": 6}, "other_forms": [{"form": "[Sn(H₂O)₆]²⁺", "spin": "singlet", "shape": "pentagonal pyramidal", "donors": {"H₂O": 6}, "free_energy_above_it_with_no_outer_waters_kJ_per_mol": {"ωB97M-V": 6.6, "PBE0-D3(BJ)": 8.4, "r²SCAN-D4": 5.4, "LC-ωPBE-D3(BJ)": 10.0}}, {"form": "[Sn(H₂O)₄]²⁺", "spin": "singlet", "shape": "seesaw", "donors": {"H₂O": 4}, "free_energy_above_it_with_no_outer_waters_kJ_per_mol": {"ωB97M-V": 3.4, "PBE0-D3(BJ)": 4.0, "r²SCAN-D4": 6.8, "LC-ωPBE-D3(BJ)": -0.4}}], "forms_compared_with_outer_waters": {"about": "Each is from its own search, and as DFT left it. Their free energies are by ωB97M-V and the learned potential's vibrations, and are unsure by about 10 kJ/mol. ", "forms": [{"form": "[Sn(H₂O)₅]²⁺", "spin": "singlet", "shape": "square pyramidal", "donors": {"H₂O": 5}, "free_energy_kJ_per_mol": 0}, {"form": "[Sn(H₂O)₆]²⁺", "spin": "singlet", "shape": "pentagonal pyramidal", "donors": {"H₂O": 6}}]}, "its_clusters_with_outer_waters": [{"hydrogen_bonds_given_to_the_outer_waters": 8, "hydrogen_bonds_taken_from_them": 2, "ωB97M-V_charge_on_them_e": 0.56, "B3LYP-D4_bonds_to_the_centre_Å": {"H₂O": [2.218, 2.295, 2.387, 2.653, 2.821]}, "ωB97M-V_chemical_potential_less_that_with_no_outer_waters_kJ_per_mol": -32.2}, {"hydrogen_bonds_given_to_the_outer_waters": 9, "hydrogen_bonds_taken_from_them": 3, "ωB97M-V_charge_on_them_e": 0.55, "B3LYP-D4_bonds_to_the_centre_Å": {"H₂O": [2.281, 2.332, 2.442, 2.587, 2.758]}, "ωB97M-V_chemical_potential_less_that_with_no_outer_waters_kJ_per_mol": -6.0}, {"hydrogen_bonds_given_to_the_outer_waters": 9, "hydrogen_bonds_taken_from_them": 2, "ωB97M-V_charge_on_them_e": 0.58, "B3LYP-D4_bonds_to_the_centre_Å": {"H₂O": [2.224, 2.322, 2.39, 2.698, 2.752]}, "ωB97M-V_chemical_potential_less_that_with_no_outer_waters_kJ_per_mol": -17.1}, {"hydrogen_bonds_given_to_the_outer_waters": 10, "hydrogen_bonds_taken_from_them": 2, "ωB97M-V_charge_on_them_e": 0.6, "B3LYP-D4_bonds_to_the_centre_Å": {"H₂O": [2.259, 2.321, 2.441, 2.565, 2.777]}, "ωB97M-V_chemical_potential_less_that_with_no_outer_waters_kJ_per_mol": -20.9}, {"hydrogen_bonds_given_to_the_outer_waters": 10, "hydrogen_bonds_taken_from_them": 2, "ωB97M-V_charge_on_them_e": 0.63, "B3LYP-D4_bonds_to_the_centre_Å": {"H₂O": [2.229, 2.364, 2.514, 2.525, 2.742]}, "ωB97M-V_chemical_potential_less_that_with_no_outer_waters_kJ_per_mol": -21.6}]}, {"species": "C₃H₃N₂⁻", "spin": "singlet", "ωB97M-V_most_negative_donor's_charge_e": -0.58, "ωB97M-V_levels_eV": {"highest filled": -7.769, "lowest empty": 1.489}, "ωB97M-V_dipole_D": 1.73, "ωB97M-V_SMD_solvation_energy_kJ_per_mol": -265.9, "CCSD_T1_diagnostic": 0.0125, "B3LYP-D4_zero_point_energy_kJ_per_mol": 152.1, "symmetry_number": 2, "searched": {"relaxations by the learned potential": 132, "constitutions ranked by DFT": 1, "forms that DFT began to relax": 1}, "its_clusters_with_outer_waters": [{"hydrogen_bonds_given_to_the_outer_waters": 0, "hydrogen_bonds_taken_from_them": 4, "ωB97M-V_charge_on_them_e": -0.36, "ωB97M-V_chemical_potential_less_that_with_no_outer_waters_kJ_per_mol": 6.2}, {"hydrogen_bonds_given_to_the_outer_waters": 0, "hydrogen_bonds_taken_from_them": 4, "ωB97M-V_charge_on_them_e": -0.37, "ωB97M-V_chemical_potential_less_that_with_no_outer_waters_kJ_per_mol": -1.5}, {"hydrogen_bonds_given_to_the_outer_waters": 0, "hydrogen_bonds_taken_from_them": 4, "ωB97M-V_charge_on_them_e": -0.36, "ωB97M-V_chemical_potential_less_that_with_no_outer_waters_kJ_per_mol": -8.1}]}, {"species": "[Sn(C₃H₄N₂)(OH)(H₂O)]⁺", "spin": "singlet", "coordination_number": 3, "shape": "distorted trigonal pyramidal", "bonds_to_the_centre": [{"donor": "ring N of C₃H₄N₂", "B3LYP-D4_lengths_Å": [2.263], "ωB97M-V_bond_orders": [0.47]}, {"donor": "OH", "B3LYP-D4_lengths_Å": [2.064], "ωB97M-V_bond_orders": [0.68]}, {"donor": "H₂O", "B3LYP-D4_lengths_Å": [2.382], "ωB97M-V_bond_orders": [0.29]}], "ωB97M-V_charges_e": {"Sn": 1.14, "C₃H₄N₂": 0.29, "OH": -0.59, "H₂O": 0.16}, "the_ligands'_movable_protons_are_on": {"ring N": 1}, "most_positive_proton": {"on": "O", "ωB97M-V_charge_e": 0.437, "B3LYP-D4_bond_length_Å": 0.973}, "ωB97M-V_levels_eV": {"highest filled": -9.489, "lowest empty": 0.577}, "ωB97M-V_dipole_D": 7.16, "ωB97M-V_SMD_solvation_energy_kJ_per_mol": -270.8, "CCSD_T1_diagnostic": 0.0146, "B3LYP-D4_zero_point_energy_kJ_per_mol": 288.8, "symmetry_number": 0.5, "searched": {"relaxations by the learned potential": 176, "constitutions ranked by DFT": 17, "forms that DFT began to relax": 9}, "other_forms": [{"form": "[Sn(C₃H₄N₂)(OH)(H₂O)₂]⁺", "spin": "singlet", "shape": "seesaw", "donors": {"ring N of C₃H₄N₂": 1, "H₂O": 2, "OH": 1}, "the_ligands'_movable_protons_are_on": {"ring N": 1}, "free_energy_above_it_with_no_outer_waters_kJ_per_mol": {"ωB97M-V": 1.1, "PBE0-D3(BJ)": 2.7, "r²SCAN-D4": -0.1, "LC-ωPBE-D3(BJ)": 3.8}}], "B3LYP-D4_harmonic_wavenumbers_cm⁻¹": "35 65 104 126 138 151 193 213 238 254 465 490 596 622 650 688 765 776 869 895 930 960 1068 1100 1137 1200 1278 1374 1460 1532 1579 1582 3268 3291 3294 3588 3720 3791 3799", "B3LYP-D4_atoms_Å": "Sn 0.000 0.000 0.000; C -2.483 -3.568 0.859; C -1.342 -2.933 0.443; N -1.528 -1.568 0.574; C -2.753 -1.378 1.058; N -3.351 -2.567 1.239; H -2.749 -4.619 0.919; H -0.413 -3.352 0.064; H -3.213 -0.418 1.280; O -1.309 1.345 0.858; O -1.307 0.234 -1.977; H -0.925 2.236 0.892; H -2.268 0.173 -1.832; H -4.295 -2.699 1.603; H -1.106 -0.415 -2.674", "forms_compared_with_outer_waters": {"about": "Each is from its own search, and as DFT left it. Their free energies are by ωB97M-V and the learned potential's vibrations, and are unsure by about 10 kJ/mol. ", "forms": [{"form": "[Sn(C₃H₄N₂)(OH)(H₂O)]⁺", "spin": "singlet", "shape": "trigonal pyramidal", "donors": {"ring N of C₃H₄N₂": 1, "OH": 1, "H₂O": 1}, "the_ligands'_movable_protons_are_on": {"ring N": 1}, "free_energy_kJ_per_mol": 0}, {"form": "[Sn(C₃H₄N₂)(OH)(H₂O)₂]⁺", "spin": "singlet", "shape": "seesaw", "donors": {"ring N of C₃H₄N₂": 1, "H₂O": 2, "OH": 1}, "the_ligands'_movable_protons_are_on": {"ring N": 1}, "free_energy_kJ_per_mol": 16}]}, "its_clusters_with_outer_waters": [{"hydrogen_bonds_given_to_the_outer_waters": 4, "hydrogen_bonds_taken_from_them": 2, "ωB97M-V_charge_on_them_e": 0.12, "B3LYP-D4_bonds_to_the_centre_Å": {"ring N of C₃H₄N₂": [2.282], "OH": [2.104], "H₂O": [2.246]}, "ωB97M-V_chemical_potential_less_that_with_no_outer_waters_kJ_per_mol": -16.6}], "the_first_cluster's_B3LYP-D4_atoms_Å": "Sn 0.000 0.000 0.000; C -2.585 -2.123 2.966; C -1.820 -2.096 1.826; N -1.427 -0.790 1.596; C -1.936 -0.048 2.576; N -2.636 -0.823 3.418; H -3.084 -2.938 3.483; H -1.532 -2.909 1.164; H -1.815 1.024 2.696; O -0.788 1.912 0.387; O -1.695 -0.352 -1.431; H -0.381 2.332 1.180; H -2.621 -0.239 -1.053; H -3.147 -0.447 4.224; H -1.676 0.264 -2.228; O -3.920 1.287 4.865; H -4.435 1.485 5.661; H -4.569 1.283 4.115; O -3.375 2.402 0.860; H -3.606 3.046 0.149; H -2.412 2.184 0.693; O -1.822 1.403 -3.417; H -2.799 1.514 -3.385; H -1.476 2.192 -2.936; O -2.637 3.402 3.419; H -3.005 2.726 4.028; H -2.982 3.141 2.537; O -4.548 1.664 -2.841; H -4.588 1.024 -2.091; H -5.340 1.509 -3.377; O -3.764 3.962 -1.399; H -2.799 3.928 -1.583; H -4.136 3.247 -1.960; O -4.133 0.168 -0.584; H -3.932 0.950 -0.015; H -4.642 -0.444 0.002; O 0.025 3.134 2.782; H -0.906 3.212 3.110; H 0.450 2.500 3.379; O -1.040 3.460 -1.755; H -0.855 2.930 -0.925; H -0.301 4.076 -1.863; O -5.324 1.232 2.548; H -6.152 1.762 2.463; H -4.668 1.667 1.961; O -5.537 -1.217 1.322; H -4.942 -1.836 1.772; H -5.501 -0.387 1.861; O -7.653 2.681 2.280; H -7.582 3.580 2.638; H -8.397 2.287 2.764"}], "run_times": ["a search by a learned potential (OrbMol-v2, with a cheap continuum), with single points by B3LYP-D4 in C-PCM water in PySCF, 3 runs (3 to 19 atoms): 18 to 232 s each on 8 vCPUs (AMD EPYC).", "relaxation of the likeliest forms by B3LYP-D4 in C-PCM water, in PySCF, 3 runs (13 to 21 atoms): 118 to 975 s each on 8 vCPUs (AMD EPYC).", "a search by a learned potential (OrbMol-v2, with a cheap continuum), with single points and forces by B3LYP-D4 in C-PCM water in PySCF, 2 runs (19 to 21 atoms): 189 to 576 s each on 8 vCPUs (AMD EPYC).", "relaxation of the likeliest forms by B3LYP-D4 in C-PCM water, in PySCF, 2 runs (3 to 8 atoms): 17 to 31 s each on 4 vCPUs (AMD EPYC).", "vibrations by B3LYP-D4 in C-PCM water, in PySCF, 3 runs (3 to 13 atoms): 5 to 442 s each on 4 vCPUs (AMD EPYC).", "def2-TZVPD single points in PySCF, in four functionals in SMD water, and in ωB97M-V also in C-PCM and a vacuum, 10 runs (3 to 19 atoms): 11 to 294 s each on 4 vCPUs (AMD EPYC, Intel Xeon).", "vibrations by B3LYP-D4 in C-PCM water, in PySCF, 4 runs (15 to 19 atoms): 177 to 443 s each on 16 vCPUs (AMD EPYC, Intel Xeon).", "a search of outer waters by a learned potential (OrbMol-v2, with a cheap continuum), 13 runs (44 to 57 atoms): 441 to 1,226 s each on 32 vCPUs (AMD EPYC, Intel Xeon).", "relaxation with outer waters by B3LYP-D4 in C-PCM water, in PySCF, 13 runs (44 to 57 atoms): 346 to 1,214 s each on 16 vCPUs (AMD EPYC, Intel Xeon).", "def2-TZVPD single points in PySCF, in three functionals in SMD water, 12 runs (44 to 55 atoms): 520 to 1,193 s each on 16 vCPUs (AMD EPYC, Intel Xeon).", "vibrations with outer waters by B3LYP-D4 in C-PCM water, in PySCF, 15 runs (44 to 52 atoms): 1,207 to 1,856 s each on 32 vCPUs (AMD EPYC, Intel Xeon).", "a search for forms with more bound waters by a learned potential (OrbMol-v2, with a cheap continuum), with single points by B3LYP-D4 in C-PCM water in PySCF (21 atoms): 61 s on 8 vCPUs (AMD EPYC).", "def2-TZVPD single points in PySCF, in three functionals in SMD water (57 atoms): 827 s on 32 vCPUs (AMD EPYC)."]}